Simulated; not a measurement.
{"step": "CH3CH2CH3* → CH3CHCH3* + H*", "face": "CoSi(100)", "about": "Part of a network of reactions for the thermal atomic layer deposition of CoSi on itself. The slab was cut from the crystal at rev-vdW-DF2's lattice (a = 4.419 Å), and is 7.5 Å thick, with its lowest 50% of atoms held and Co and Si outermost. In rev-vdW-DF2 it had the lowest surface energy, by only 1 to 3%, of 29 endings of 6 low-index faces that aren't polar, each in its smallest cell, at chemical potentials midway between those of the film's equilibria with its two neighbouring solids. In rev-vdW-DF2's tests of this slab with Cl, CO and an adatom, a finer k-mesh than the energies' moved an energy of adsorption by up to 0.008 eV (0.5%), a wider cell (where the site was the same) by 0.005 eV (0.3%), and more held layers by 0.01 eV (0.7%), where the percentages are of those energies' mean size. The clean slab has no moment in rev-vdW-DF2, but r²SCAN+rVV10 has a magnetic state that is 20 meV an atom lower, which isn't used.", "method": "Plane-wave PAW DFT in our DFT code. rev-vdW-DF2 made the structures and vibrations, from starts that learned potentials proposed, and r²SCAN+rVV10, optB88-vdW and RPBE are single points on those structures. optB88-vdW is close kin to rev-vdW-DF2, so their agreement shows little, and RPBE has no dispersion, so it binds large fragments too weakly. A star marks what is adsorbed. Each fragment is alone in its cell on a clean face, where a film that grows is crowded and rough. Energies are electronic, with no zero-point energy unless they say so. The slab is Co48Si48, with its lowest 48 atoms held, in a cell of 1.17 nm² by 25 Å, with a dipole correction. Its k-mesh is 2×2 shifted for structures and 3×3 for energies, which are extrapolated from a Gaussian smearing of 0.2 eV. Each energy had a search for lower electronic states. rev-vdW-DF2's also tested for a magnet, and the other methods have spin only where it found one. Wavenumbers are with the slab held still, so by the reduced mass the stretch of a bond to one of its atoms is too low, by up to about half where that atom is much the lighter. Reactants and products are each at their lowest found, and apart, from runs that aren't among those timed here. Free molecules and solids were relaxed in rev-vdW-DF2 too, in cells and meshes of their own, and each method has one cutoff for them and the slab. Atoms count as bonded within 1.22 times the sum of their covalent radii plus 0.1 Å, and hollows of different stacking aren't told apart.", "search": "The learned potential PET-MAD began 18 scans and 40 guesses with the bonds half made, and refined the lowest, which it also tried at 24 other places. Another learned potential climbed from 32 copies of the lowest tops. DFT tried 3 of the lowest paths, and a lower one may exist. Moves between sites and conformers are taken to be faster than the step. One calculator jumped between all these structures, which is the likely cause of any warning on its trajectory's energy.", "known_errors": ["Against 15 barriers of small molecules on Ru, Rh, Ir and NiAl, derived from measurements (three are those of functionals that match molecular beams, one of them RPBE), the mean absolute error was 0.41 eV (46% of the mean size) in rev-vdW-DF2, 0.50 (55%) in r²SCAN+rVV10, 0.35 (39%) in optB88-vdW and 0.16 (18%) in RPBE. On average rev-vdW-DF2 put the 7 from the gas 0.56 eV (77%) too low, the 5 splittings on the surface 0.29 eV (31%) too low and the 3 recombinations 0.28 eV (22%) too high. In rev-vdW-DF2, 29 differences between them of over 0.2 eV (0.87 on average) were 58% off, and 86% had the right sign. So rev-vdW-DF2 missed our pass mark (0.2 eV and 25%, with differences under 50% off and 85% right in sign). RPBE met it. Trends between faces are barely tested. No measured case had a halogen, a precursor or a large ligand, or was on Mo or a silicide.", "A random 162 steps were searched again on PET-MAD alone, about three times as hard and from another seed. In rev-vdW-DF2 its top was over 0.1 eV lower (about 14% of a typical barrier) in 24, and that much higher in 11. Only 10 of the lower ones were converged saddles that lead to the products, and those were at most 0.5 eV lower.", "As a test of the program alone, VASP made r²SCAN+rVV10 single points on the same structures for 1099 steps of smaller fragments without spin. Its barriers differed from our DFT code's by a mean 0.004 eV (0.6% of their mean size), and by at most 0.03."], "outcome": "The top is a saddle that was converged on DFT's forces, with a negative curvature along its mode. DFT relaxations from its two sides gave the structures before and after it. Those could stop at 0.05 eV/Å, so either may be a shelf and no true minimum.", "top_above_the_reactants_eV": {"rev-vdW-DF2": 0.7, "r²SCAN+rVV10": 0.68, "optB88-vdW": 0.78, "RPBE": 0.92, "range": "0.24 eV, 31% of their mean size (0.10 eV without RPBE)"}, "top_above_the_free_molecule_eV": {"rev-vdW-DF2": 0.22, "r²SCAN+rVV10": 0.15, "optB88-vdW": 0.24, "RPBE": 1.05, "range": "0.90 eV, 217% of their mean size (0.09 eV without RPBE)", "signs": "agree"}, "reaction_energy_eV": {"rev-vdW-DF2": 0.23, "r²SCAN+rVV10": 0.15, "optB88-vdW": 0.3, "RPBE": 0.54, "range": "0.39 eV, 128% of their mean size (0.15 eV without RPBE)", "signs": "agree"}, "rates": {"about": "By transition-state theory, at kT/h over the highest in free energy of the top and the two sides, with no tunnelling, diffusion or count of equivalent paths. Where two fragments meet, a constant is per site, and is to be multiplied by both coverages. The adsorbate's atoms vibrate harmonically on a rigid slab, with imaginary modes and those under 50 cm⁻¹ raised to that, which understates the entropy of what is loosely bound.", "°C": [200, 300, 400], "forward": {"rev-vdW-DF2_zero_point_change_to_the_top_eV": -0.11, "rev-vdW-DF2_prefactor_over_the_top_at_300_°C_per_s": "4.2e+11", "log10_rate_constant_per_s": {"rev-vdW-DF2": [5.3, 6.4, 7.2], "r²SCAN+rVV10": [5.5, 6.6, 7.4], "optB88-vdW": [4.5, 5.7, 6.6], "RPBE": [3.0, 4.5, 5.6], "range": [2.5, 2.1, 1.8], "range_without_RPBE": [1.0, 0.9, 0.8]}}, "backward": {"rev-vdW-DF2_zero_point_change_to_the_top_eV": 0.01, "rev-vdW-DF2_prefactor_over_the_top_at_300_°C_per_s": "1.8e+13", "log10_rate_constant_per_s": {"rev-vdW-DF2": [8.1, 9.1, 9.7], "r²SCAN+rVV10": [7.4, 8.5, 9.3], "optB88-vdW": [8.0, 9.0, 9.7], "RPBE": [9.1, 9.8, 10.4], "range": [1.7, 1.3, 1.1], "range_without_RPBE": [0.7, 0.6, 0.4]}}, "from_the_gas": {"about": "Of an ideal gas that is trapped at every collision, and then either leaves or takes this step, on 15 sites a nm².", "collisions_per_site_and_s_at_10_Pa": [12000.0, 11000.0, 10000.0], "log10_chance_per_collision": {"rev-vdW-DF2": [-5.1, -4.7, -4.4], "r²SCAN+rVV10": [-4.3, -4.0, -3.8], "optB88-vdW": [-5.2, -4.9, -4.5], "RPBE": [-13.9, -12.0, -10.6], "range": [9.6, 8.0, 6.8], "range_without_RPBE": [0.9, 0.9, 0.7]}}}, "in_rev-vdW-DF2": {"apart": {"CH3CH2CH3*": "no bond to the slab", "CH3CHCH3*": "C to 1 Si; H to 1 Co", "H*": "H to 1 Co and 1 Si"}, "along_the_path": {"before": {"eV_against_the_top_on_the_structures_mesh": -0.71, "parting_C5–H6_Å": 1.14, "bonded": "H to 1 Co"}, "top": {"eV_against_the_top_on_the_structures_mesh": 0.0, "parting_C5–H6_Å": 1.72, "bonded": "C to 1 Co; H to 1 Co and 1 Si"}, "after": {"eV_against_the_top_on_the_structures_mesh": -0.08, "parting_C5–H6_Å": 2.19, "bonded": "C to 1 Co; H to 1 Co and 1 Si"}}, "at_the_top": {"bonds_to_the_slab_Å": {"C5–Co(s)": [2.14], "H6–Co(s)": [1.51], "H6–Si(s)": [1.9]}, "own_bonds_Å": {"C1–C5": 1.52, "C5–C8": 1.52}, "bader_charge_e": -0.28, "bader_charges_e": {"C1": 0.03, "C5": -0.12, "C8": 0.03}, "work_function_eV": {"clean": 4.79, "with_it": 4.52}, "d_band_centre_of_the_bonded_atoms_when_clean_eV": -1.05, "largest_move_of_a_slab_atom_Å": 0.19, "wavenumbers_cm-1": "565i 64 73 88 203 234 239 246 408 460 560 854 898 924 936 1085 1087 1156 1295 1349 1367 1417 1423 1433 1437 1896 2905 2909 2948 2962 2969 2979 2994", "structure_Å": "C1 0.00 0.00 2.89; H2 0.19 -1.07 3.08; H3 0.84 0.40 2.30; H4 0.00 0.51 3.87; C5 -1.34 0.23 2.21; H6 -1.15 -1.19 1.26; H7 -1.48 1.31 2.03; C8 -2.50 -0.32 3.02; H9 -3.48 -0.08 2.58; H10 -2.46 -1.42 3.11; H11 -2.48 0.10 4.04; Co(s) -1.37 -0.22 0.12; Si(s) -0.34 -2.34 -0.01"}}, "notes": ["In RPBE the reactant lies above the free molecule at this structure, so that method's rates here mean little.", "No barrier was sought between the gas and its adsorbed state."], "run_times": ["a search for a fragment's poses with the learned potential PET-MAD (107 atoms): 688 s on 16 vCPUs (Intel Xeon).", "a search for a step's saddles with the learned potential PET-MAD (107 atoms): 1,193 s on 16 vCPUs (AMD EPYC).", "rev-vdW-DF2 search for a saddle and its ends in our DFT code, with the learned potential PET-MAD choosing the steps (107 atoms): 962 s on 16 vCPUs (Intel Xeon).", "rev-vdW-DF2 relaxation of a slab in our DFT code (96 atoms): 26 s on 16 vCPUs (AMD EPYC).", "rev-vdW-DF2 single point on a slab in our DFT code, with a search for lower electronic states, 3 runs (96 to 107 atoms): 18 to 620 s each on 16 vCPUs (AMD EPYC, Intel Xeon).", "r²SCAN+rVV10 single point on a slab in our DFT code, with a search for lower electronic states, 2 runs (96 to 107 atoms): 135 to 173 s each on 16 vCPUs (AMD EPYC).", "optB88-vdW single point on a slab in our DFT code, with a search for lower electronic states, 2 runs (96 to 107 atoms): 42 to 146 s each on 16 vCPUs (AMD EPYC, Intel Xeon).", "RPBE single point on a slab in our DFT code, with a search for lower electronic states, 2 runs (96 to 107 atoms): 36 to 135 s each on 16 vCPUs (AMD EPYC, Intel Xeon).", "searches for saddles and their ends with a learned potential, and not DFT (107 atoms): 17 s on one shared H100.", "rev-vdW-DF2 force constants of an adsorbate by finite differences in our DFT code, 2 runs (107 atoms): 545 to 1,514 s each on 16 vCPUs (AMD EPYC, Intel Xeon)."]}